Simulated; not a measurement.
{"formula": "MnPt", "space_group": "P4/mmm", "property": "dilute substitutional solute", "of": {"solute": "Sn"}, "method": {"name": "r²SCAN supercell, relaxed in a fixed cell and corrected for its strain", "program": "dft", "known_error": "In pure non-magnetic metals, plain r²SCAN missed 22 measured heats of solution by 0.13 eV on average and up to 0.5, 32 changes of volume by 0.6 Å³ and up to 3.8, with transition metals' the worst, and 18 bindings with a vacancy by 0.07 eV and up to 0.2, and all three heats at saturation were 0.3 to 0.7 eV too high; no compound was checked; no magnet was checked in this functional."}, "notes": ["One atom of Sn took the place of one of Mn or Pt in an antiferromagnetic supercell of 48 atoms that repeats every 9.3 Å, and the atoms were relaxed in the fixed cell. Each of two unlike sites was calculated.", "No site between the atoms was calculated. Each relaxation kept its starting symmetry, so a lower form with less would have been missed. Zero-point motion and the entropy of vibrations are left out.", "The values leave out spin–orbit coupling.", "The remaining notes are on the crystal's structure and ground state.", "r²SCAN can give a metal moments that are too large, or that the real one lacks, and can choose the wrong order.", "r²SCAN's large moments on Mn made several metals' volumes over 5% too large in our tests."], "values": {"replaces": "Mn", "heat_of_solution_from_its_element_eV": 0.21, "chemical_potential_of_the_replaced_atom_for_that_heat_from_its_element_eV": -1.23, "heat_of_solution_at_saturation_eV": 1.14, "change_of_volume_Å3_per_solute_atom": 8.2}, "structure": {"cell": {"a": 2.834, "c": 3.659}, "sites": [["Mn", "1a", 0, 0, 0], ["Pt", "1d", 0.5, 0.5, 0.5]], "relaxed_in": "r²SCAN", "starting_structure": "a measured one from the Crystallography Open Database"}, "ground_state": {"method": "r²SCAN", "program": "dft", "energy_above_hull_meV_per_atom": 0, "magnetic_order": "antiferromagnetic"}, "notes_on_the_results": {"notes": ["Its heat of solution on Mn is 0.21 eV, counted from grey Sn (space group Fd-3m). That is for the growth of the host that favours the solute most, with a chemical potential, counted from the element at 0 K, of −1.23 eV for Mn, in equilibrium with solid Mn₃Pt₅ (structure by analogy). It would be 1.75 eV on Pt, in the growth that favours each. At saturation the heat on Mn is 1.14 eV, with chemical potentials, counted from the elements at 0 K, of −0.14 eV for Sn and −0.44 eV for Mn, in equilibrium with solid PtSn from the Materials Project. The higher that is, the less dissolves. r²SCAN puts grey tin about 0.1 eV too low beside the metal, which raises a heat that is counted from it.", "Relaxing moves the nearest atoms: 8 Pt by 0.03 Å outwards on average; 4 Mn by 0.08 Å outwards on average. By the cell's stress and the host's bulk modulus, each atom of Sn would swell the crystal by 8.2 Å³, or 56% of a mean atom's volume. For the fixed cell's strain, 0.04 eV has been taken off its energy there. The Sn has next to no moment."]}, "run_times": {"this_property": ["Choice of a supercell: 3 s on 16 vCPUs (Intel Xeon).", "r²SCAN single point, 3 runs (4 atoms, 2,592 k-points, spin-polarised): 36 to 39 s each on 4 vCPUs (AMD EPYC), summing to 1.9 min.", "r²SCAN single point, 2 runs (48 atoms, 216 k-points, spin-polarised): 5.3 to 5.5 min each on 16 vCPUs.", "r²SCAN relaxation in a fixed cell, 4 runs (48 atoms, 3×3×3 k-mesh, spin-polarised, 4 steps): 61 s to 2.1 min each on 16 vCPUs, summing to 5.4 min.", "Together these used 4.4 vCPU-hours.", "Its runs, timed or not, include those on the perfect crystal, but not any shared ones behind its elements' energies and its competing phases."]}}